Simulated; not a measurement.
{"formula": "GeSe", "space_group": "Pnma", "property": "a dopant's or impurity's charge states, levels and formation energy", "of": {"defect": "H on Se's site"}, "series": ["Guests on Se's site in GeSe (Pnma)", "H on Se's site in different crystals"], "results": {"r²SCAN+rVV10": {"method": {"name": "r²SCAN+rVV10 supercell at one k-point, searched from several starting structures in PBEsol, corrected for its size, and set against HSE06's band edges, with the energies of the states that are stable or nearly so from a larger supercell of 96 atoms at four k-points", "program": "VASP 6.6.1 for the supercells and the alignment of the band edges, and our DFT code for the host's permittivities, gap in HSE06 and competing phases, with our own scripts for the search, the relaxations and the size correction", "known_error": "As it's run here, 16 levels of single donors were 0.12 eV from measured ones on average, or 39% of their mean depth. It gave no value for 4 more, which may be the harder ones. The tests of the method as it's run here weren't blind: the calculation, and our rules for which values count, were refined after results on those cases had been seen, though nothing was fitted to them. With earlier builds and no larger supercell, a blind test missed our pass mark on 20 donors, whose depths were 0.15 eV from measured ones on average (75% of the mean depth). Formation energies were checked only for 8 interstitial 3d metals in Si, and were 0.43 eV (16%) from measured ones on average, and mostly too low.", "formation_energies": "They are VASP's, all raised by 0.03 eV, which is our DFT code's difference from it on single points at a charge of +1, each with its own elements. That is because VASP's PAW files here are lighter."}, "values": {"host_band_gap_in_HSE06_eV": 1.36, "stable_charges": [1, -1], "transition_levels": [{"charges": "+1/-1", "above_valence_band_eV": 0.73, "below_conduction_band_eV": 0.63}], "formation_energy_with_fermi_level_at_valence_band_top_eV": {"+1": 1.91, "0": 2.75, "-1": 3.36}, "formation_energy_with_fermi_level_in_mid_gap_eV": 2.59, "growth_for_these_energies": {"favours_the_defect": "most", "chemical_potentials_from_elements_at_0_K_eV": {"H": -0.71, "Se": -0.45}, "in_equilibrium_with": ["the phases into which the crystal would decompose, in its place", "elemental Ge", "H₂ gas at 1000 K and 1 bar", "solid GeSe₂ from the Materials Project"]}, "capture_of_a_carrier": {"check_of_the_relaxation_energy": {"method": "r²SCAN+rVV10 in VASP, on its own structures, corrected for each cell's size", "in_the_first_supercell_at_one_k_point_eV": 0.76, "in_96_atoms_with_four_k_points_eV": 0.75}, "charge_before": 0, "captures": "electron", "zero_phonon_line_eV": 0.74, "relaxation_energy_eV": 0.76, "mean_phonon_energy_meV": null, "huang_rhys_factor": null, "classical_barrier_to_nonradiative_capture_eV": null, "emission_peak_if_radiative_eV": null, "emission_width_at_300_K_eV": null}}, "bader_charges": {"method": "Bader's partition of r²SCAN+rVV10's density in our DFT code, on VASP's structures and spins, in units of e. They are usually much smaller than formal charges.", "by_the_cell's_charge": {"+1": {"guest": -0.37, "atom_that_it_replaces": -0.69, "nearest_neighbours": [{"element": "Ge", "count": 2, "mean_charge": 0.73, "in_the_perfect_crystal": 0.69}]}, "−1": {"guest": -0.37, "atom_that_it_replaces": -0.69, "nearest_neighbours": [{"element": "Ge", "count": 2, "mean_charge": 0.52, "in_the_perfect_crystal": 0.69}]}}}, "second_code": {"method": "Our DFT code repeated the stable states in r²SCAN+rVV10 as single points on VASP's structures and spins, with its own PAW files and its own energies of the elements. It then searched each for a lower electronic state, with the spin free and the atoms held. The structures, the band edges, any change in a larger supercell and any hydrogen-like estimate are taken from the first calculation, so those aren't checked.", "levels_above_valence_band": {"(+1/−1)": {"VASP_eV": 0.73, "dft_eV": 0.73, "difference_as_percent_of_the_gap": 0.4}}, "formation_energy_from_the_elements_in_mid_gap": {"VASP_eV": 2.29, "dft_eV": 2.33, "difference_as_percent": 1.4}, "search_by_charge": {"+1": "It found no state more than 0.05 eV lower.", "−1": "It found no state more than 0.05 eV lower."}}, "g0w0": {"method": "Our DFT code ran G₀W₀ from r²SCAN, without spin–orbit coupling, on the host's own cell, with a k-mesh of 4×3×2, and on the defect's closed shells, with the supercell's 48 sites and one k-point. A closed shell's quasiparticle gives the level with the atoms held, and our own code corrects that for the cell's size, taking its charge as a point. VASP's energy of the relaxation that follows is added where an electron leaves, and subtracted where one arrives. A level that takes several electrons at once is the mean of its steps. These levels weren't converged in the cell's size or checked against measurements, and a d or f level can depend strongly on the functional from which G₀W₀ starts.", "host's_gap_eV": 1.49, "levels": {"(+1/−1)": {"r²SCAN+rVV10's_level_as_percent_of_HSE06's_gap": 54, "G₀W₀'s_level_above_its_valence_band_eV": 0.85, "as_percent_of_its_gap": 57, "steps": [{"from_charge": 1, "to_charge": 0, "G₀W₀'s_level_with_the_atoms_held_eV": 1.39, "r²SCAN+rVV10's_relaxation_energy_eV": 0.36, "change_in_a_larger_supercell_eV": -0.04}, {"from_charge": -1, "to_charge": 0, "G₀W₀'s_level_with_the_atoms_held_eV": 0.43, "r²SCAN+rVV10's_relaxation_energy_eV": 0.28}]}}}}, "HSE06": {"method": {"name": "HSE06 supercell at one k-point, with the atoms relaxed from where r²SCAN+rVV10 left them after a search in PBEsol, and corrected for its size, with r²SCAN+rVV10's changes of energy in a larger supercell of 96 atoms at four k-points", "program": "Our DFT code, after the semilocal runs in VASP 6.6.1, with our own scripts for the search, the relaxations and the size correction", "known_error": "As it's run here, 19 levels of single donors were 0.10 eV from measured ones on average, or 32% of their mean depth. It gave no value for 1 more, which may be the harder ones. The tests of the method as it's run here weren't blind: the calculation, and our rules for which values count, were refined after results on those cases had been seen, though nothing was fitted to them. With an earlier build of VASP, no larger supercell and the atoms held, a blind test missed our pass mark on 20 donors, whose depths were 0.13 eV from measured ones on average (59% of the mean depth)."}, "values": {"host_band_gap_eV": 1.37, "stable_charges": [1, -1], "transition_levels": [{"charges": "+1/-1", "above_valence_band_eV": 0.8, "below_conduction_band_eV": 0.57}]}}, "DD-RSH-CAM": {"method": {"name": "DD-RSH-CAM supercell at one k-point, with the atoms relaxed from where r²SCAN+rVV10 left them after a search in PBEsol, and corrected for its size, with r²SCAN+rVV10's changes of energy in a larger supercell of 96 atoms at four k-points", "program": "Our DFT code, after the semilocal runs in VASP 6.6.1, with our own scripts for the search, the relaxations and the size correction", "known_error": "As it's run here, 20 levels of single donors were 0.15 eV from measured ones on average, or 50% of their mean depth, and mostly too deep. The tests of the method as it's run here weren't blind: the calculation, and our rules for which values count, were refined after results on those cases had been seen, though nothing was fitted to them. With an earlier build of VASP, no larger supercell and the atoms held, a blind test missed our pass mark on 17 donors, whose depths were 0.19 eV from measured ones on average (79% of the mean depth)."}, "values": {"host_band_gap_eV": 1.31, "stable_charges": [1, -1], "transition_levels": [{"charges": "+1/-1", "above_valence_band_eV": 0.8, "below_conduction_band_eV": 0.51}]}}}, "formation_energy_from_the_elements_in_mid_gap": {"about": "The guest comes from its element at 0 K, and any atom that it replaces returns to its own, so no compound limits their chemical potentials. The Fermi level is in the middle of HSE06's gap, and each method has its own lowest charge there. The elements have r²SCAN's structures and magnetic orders in each method, but for weak moments and moves worth under 0.05 eV, and any change that r²SCAN found in a larger supercell is added in each. Unless it's noted otherwise, the r²SCAN and rev-vdW-DF2 values are VASP's, shifted by our DFT code's difference from it on single points in r²SCAN. The HSE06 value comes from the same code and supercells as its levels, with no dispersion forces. The rev-vdW-DF2 value comes from single points in VASP on r²SCAN's structures and spins, at each charge within 0.5 eV of the lowest in r²SCAN. HSE06's and rev-vdW-DF2's formation energies haven't been checked against measurements.", "r²SCAN+rVV10": {"program": "VASP, shifted towards our DFT code", "charge": 1, "energy_eV": 2.33}, "HSE06": {"program": "our DFT code", "charge": 1, "energy_eV": 2.14, "by_charge_with_fermi_level_at_valence_band_top_eV": {"+1": 1.46, "−1": 3.06}}, "rev-vdW-DF2": {"program": "VASP, shifted towards our DFT code", "charge": 1, "energy_eV": 2.08}, "agreement": {"on_the_sign": "they agree", "spread_eV": 0.25, "spread_as_percent_of_the_mean_size": 11}}, "explaining_quantities": {"about": "These are for the first supercell, and the charges that came out stable, except those whose energy is only an estimate. Each functional relaxes from the last one's structure, and stops once it's predicted to gain under 8 meV more (16 in r²SCAN, after its first step), so distances may be a few hundredths of an Å off its own minimum, or still the last one's. One k-point can split bonds that should be equal, by as much as 6% for a soft centre in a narrow gap, and so a splitting of that size doesn't show a real distortion. A guest's move off its site may be false too. Orbitals are Kohn–Sham ones at the supercell's one k-point, which misses the band edges, and count from that functional's own valence-band top with no correction for the cell's charge, so they aren't transition levels. The nearest atoms needn't all be bonded.", "host_band_edges_on_r²SCAN+rVV10's_structure_with_the_mean_potentials_aligned": {"r²SCAN+rVV10": {"valence_band_top_eV": 0.0, "conduction_band_bottom_eV": 1.02}, "HSE06": {"valence_band_top_eV": -0.15, "conduction_band_bottom_eV": 1.21}}, "host_static_permittivity_in_r²SCAN_principal_values": [16.9, 17.6, 22.3], "r²SCAN+rVV10": {"moments_and_shares": "within VASP's atomic spheres", "nearest_atoms_of_the_replaced_atom_Å": {"Ge": [2.54, 2.55, 2.56]}, "by_charge": {"+1": {"nearest_atoms_Å": {"Ge": [1.83], "Se": [2.95]}, "guest_off_its_site_Å": 1.0, "largest_move_of_a_host_atom_Å": 0.6, "the_cell's_moment_μB": 0, "highest_filled_orbital": {"eV": -0.21, "percent_on_the_guest": 0}, "lowest_empty_orbital": {"eV": 1.14, "percent_on_the_guest": 0}}, "-1": {"nearest_atoms_Å": {"Ge": [2.65]}, "guest_off_its_site_Å": 1.29, "largest_move_of_a_host_atom_Å": 0.75, "the_cell's_moment_μB": 0, "highest_filled_orbital": {"eV": 0.16, "percent_on_the_guest": 1}, "lowest_empty_orbital": {"eV": 1.37, "percent_on_the_guest": 0}}}}, "HSE06": {"moments_and_shares": "Hirshfeld's and Voronoi's, in our DFT code", "nearest_atoms_of_the_replaced_atom_Å": {"Ge": [2.53, 2.55, 2.56]}, "by_charge": {"+1": {"nearest_atoms_Å": {"Ge": [1.85], "Se": [2.96]}, "guest_off_its_site_Å": 0.99, "largest_move_of_a_host_atom_Å": 0.6, "the_cell's_moment_μB": 0, "highest_filled_orbital": {"eV": -0.23, "percent_on_the_guest": 1}, "lowest_empty_orbital": {"eV": 1.52, "percent_on_the_guest": 3}}, "-1": {"nearest_atoms_Å": {"Ge": [2.03, 2.6]}, "guest_off_its_site_Å": 1.25, "largest_move_of_a_host_atom_Å": 0.8, "the_cell's_moment_μB": 0, "highest_filled_orbital": {"eV": 0.2, "percent_on_the_guest": 3}, "lowest_empty_orbital": {"eV": 1.75, "percent_on_the_guest": 1}}}}, "DD-RSH-CAM": {"moments_and_shares": "Hirshfeld's and Voronoi's, in our DFT code", "nearest_atoms_of_the_replaced_atom_Å": {"Ge": [2.54, 2.55, 2.56]}, "by_charge": {"+1": {"nearest_atoms_Å": {"Ge": [1.85], "Se": [2.96]}, "guest_off_its_site_Å": 0.99, "largest_move_of_a_host_atom_Å": 0.61, "the_cell's_moment_μB": 0, "highest_filled_orbital": {"eV": -0.21, "percent_on_the_guest": 1}, "lowest_empty_orbital": {"eV": 1.49, "percent_on_the_guest": 2}}, "-1": {"nearest_atoms_Å": {"Ge": [1.99, 2.62]}, "guest_off_its_site_Å": 1.27, "largest_move_of_a_host_atom_Å": 0.77, "the_cell's_moment_μB": 0, "highest_filled_orbital": {"eV": 0.18, "percent_on_the_guest": 3}, "lowest_empty_orbital": {"eV": 1.68, "percent_on_the_guest": 1}}}}}, "structure": {"host": {"relaxed_in": "r²SCAN+rVV10", "relaxed_by": "our DFT code", "cell": {"a": 10.967, "b": 3.797, "c": 4.549}, "sites": [["Ge", "4c", 0.1245, 0.25, 0.1161], ["Se", "4c", 0.3517, 0.25, 0.9891]], "starting_structure": "a measured one from the Crystallography Open Database"}, "defect_in_r²SCAN+rVV10": {"supercell_vectors_Å": [[0.0, -3.797, -9.098], [0.0, -11.391, 0.0], [-10.967, 0.0, -4.549]], "the_16_nearest_atoms_from_the_guest_by_charge_Å": {"+1": [["Ge", 0.85, -0.92, -1.25], ["Ge", -1.64, 0.4, 0.71], ["Se", -1.45, -1.27, -2.23], ["Se", -1.33, -1.38, 2.47], ["Se", 0.77, -3.04, 0.08], ["Se", -0.98, 2.39, 2.15], ["Se", -1.28, 2.41, -2.1], ["Ge", 1.16, -1.25, 3.1], ["Ge", -1.68, -3.26, 0.74], ["Ge", 1.3, 2.93, -1.97], ["Ge", 1.42, 2.49, 3.06], ["Ge", 3.79, 0.48, 1.9], ["Ge", -1.64, 0.61, -3.93], ["Se", 4.15, -1.39, 0.21], ["Se", 0.86, 0.58, -4.42], ["Ge", -4.34, -1.37, -0.34]], "-1": [["Ge", 0.69, 1.01, -1.13], ["Ge", -1.32, -1.17, 0.88], ["Ge", 0.71, -2.54, -0.34], ["Se", -1.71, 1.03, -1.9], ["Se", 0.54, 2.92, 0.52], ["Se", -1.22, 0.75, 2.75], ["Ge", -1.84, 2.68, 1.25], ["Se", -1.51, -2.8, -1.62], ["Ge", 1.13, 0.96, 3.61], ["Se", 3.8, 0.84, 0.82], ["Se", 0.68, -0.94, -3.83], ["Ge", -1.82, -1.01, -3.43], ["Ge", 3.5, -1.02, -2.03], ["Se", -1.7, -2.88, 2.91], ["Ge", 0.77, -2.78, 3.38], ["Ge", 3.57, -1.05, 2.55]]}}}, "notes": {"on all the methods": ["Charges from +1 to −1 were calculated, in a supercell of 48 atoms whose images lie 9.9 Å apart. There, at one mean-value k-point, away from Γ, VASP relaxed 52 defect structures with PBEsol, and then, with r²SCAN+rVV10, the best at each charge that the defect held. A relaxation stops, often at its first step in the second functional, once it is predicted to gain under 4 meV more in the first or 8 meV in the second (16 after its first step), and that gain is counted. One that runs out of steps may have up to 50 meV left. The size correction (after Kumagai and Oba) uses a static permittivity of 17 to 22 by axis. Of the structures in PBEsol, 36 began from random distortions, at charges of +1, 0 and −1. Where PBEsol left other forms near the best there, the lowest few were relaxed in r²SCAN+rVV10 too. Last, three in PBEsol began from the best structure of a nearby charge. That stage found no clearly lower state that is counted. Since the first supercell's size can decide between close structures, five more of them, at charges of +1, 0 and −1, were relaxed in r²SCAN+rVV10 in a larger one too. No clearly lower state came of that.", "Only the nearest neighbours are listed, so longer bonds may be left out.", "Every value leaves out spin–orbit coupling, which in r²SCAN+rVV10 narrows the host's gap by 0.02 eV (2%).", "The host was relaxed with its symmetry kept. On a coarser k-mesh that both codes took, VASP's gap with the supercell's PAW files differs from our DFT code's in HSE06 by −0.004 eV (−0.3%), and in DD-RSH-CAM by +0.037 eV (+2.8%).", "DD-RSH-CAM's share of exact exchange comes from the electronic permittivity in r²SCAN, and wasn't made self-consistent. Fitted to the screening in the random-phase approximation on r²SCAN's bands, its inverse range is 1.23 Å⁻¹.", "The search can still miss a lower structure. In 91 settled defects of a random sample, twelve further random starting structures at each charge that they held lowered the least energy at some Fermi level by over 0.1 eV in 11, in r²SCAN's first supercell. The median of those falls was 0.4 eV (17% of the gap), and the largest 1.9 eV. Counting unstable charges too, 27 of 424 states fell by over 0.1 eV. This record's values include no such further random structures.", "To scale any error here, 0.1 eV is 7.4% of this crystal's gap in HSE06. The tests and other runs of ours that the methods' notes cite mostly used earlier builds of the programs."], "on r²SCAN+rVV10": ["Aligned by the mean electrostatic potential, HSE06's valence-band top lies 0.15 eV below r²SCAN+rVV10's, and its conduction-band bottom 0.19 eV above r²SCAN+rVV10's, whose gap is 1.02 eV with the supercell's settings. Unless it is said below, a deep level stays put while those edges move, so its depth changes by that edge's shift.", "With r²SCAN+rVV10, VASP also relaxed the states that are stable or nearly so in a larger supercell, of 96 atoms whose images lie 14.2 Å apart, and corrected them likewise. That changed their energies by +0.23 eV at +1, +0.19 eV at 0 and +0.19 eV at −1. In that cell they and the perfect crystal were last relaxed with four k-points in place of one, which by itself changed their energies by up to 0.02 eV. The results include those changes, while the structures and the relaxation that follows a capture are the first cell's. Any other charge takes the change of the nearest one that was repeated. Counting from the valence-band top, the first cell alone gave (+1/−1) at 0.75 eV. A still larger cell might move the formation energy by up to as much again, either way.", "The level (+1/−1) takes more than one electron at once (negative U), and there the charge 0 lies 0.11 eV higher.", "These energies put the crystal 12 meV per atom above its competing phases of other formulas, which is within the functional's error, so it is taken as level with them, which narrows the chemical potentials' range or fixes them.", "At a charge of 0 the defect can capture an electron from the conduction-band bottom, which frees 0.74 eV. The atoms then rearrange, by 10.6 amu^½ Å in mass-weighted distance, and give 0.76 eV to phonons, which is more than that, so it gives off no light. An atom moves by 1.5 Å or more, even to the nearest copy of the final structure. Any error in HSE06's gap passes into these energies. So this capture's relaxation may include a step from one well to another, which one pair of parabolas doesn't describe, and no phonon energy, Huang–Rhys factor, barrier or width is given. This capture is at the level (0/−1), 0.61 eV above the valence-band top and 0.74 eV below the conduction-band bottom. That isn't among the levels above, since the state at a charge of 0 misses being stable by 0.11 eV where it comes nearest. In that state, with one unpaired electron and 49% of the atoms' spin on one Ge, it has 2 Ge at 1.75 to 1.83 Å, where Se had 3 Ge at 2.56 Å (of which 1 Ge is now 3.25 Å away), and lies 1.1 Å off the site, and one Ge atom has moved 0.7 Å towards the defect's site. With the atoms held, the captured electron's level lies near its band as the supercell's own run has that, which needn't be at the edge from which these energies count. So it may be mixed with that band's states, which would weaken the forces, and the phonons' energy, the Huang–Rhys factor and any emission's width aren't settled. In our tests of an earlier version of this method in GaN, emission peaks were 0.15 to 0.9 eV too low, or 4 to 26% of its gap.", "H₂ is taken as no richer than at 1000 K and 1 bar, and all else is at 0 K.", "The chemical potentials rest on energies at 0 K in r²SCAN+rVV10, by our DFT code, of the elements, the host and any competing phases, each relaxed within its symmetry and searched for lower magnetic states in small cells. Those phases were picked from lists of known and predicted crystals by earlier calculations and learned potentials' estimates, so one may have been missed. Unmeasured cells that seem to be only the host with a little of the guest weren't counted."], "on HSE06": ["Our DFT code then relaxed the perfect cell and three of the defect's structures in HSE06, on the same lattice but without dispersion forces. The perfect cell's atoms moved by up to 0.01 Å, which gained 0.01 eV, and the defect's structures were given the same moves beforehand. The valence-band top and the gap of 1.37 eV are HSE06's by our DFT code for the crystal's own cell, whose atoms were relaxed likewise, but on a k-mesh and with its symmetry kept. That widened the gap by 0.01 eV.", "At each structure's end our DFT code searched for a lower electronic state, with the net spin free. The atoms were held in that search, so it can miss a state that is lower only once they have moved. For the states that count it found none more than 0.03 eV lower.", "With r²SCAN+rVV10, VASP also relaxed the states that are stable or nearly so in a larger supercell, of 96 atoms whose images lie 14.2 Å apart, and corrected them likewise. That changed their energies by +0.23 eV at +1, +0.19 eV at 0 and +0.19 eV at −1. In that cell they and the perfect crystal were last relaxed with four k-points in place of one, which by itself changed their energies by up to 0.02 eV. HSE06 wasn't run in that cell, and its energies at those charges are given the same changes. Any other charge takes the change of the nearest one that was repeated.", "As the Fermi level rises through the gap, the defect's charge goes from +1 to −1. (+1/−1) lies 0.80 eV above the valence-band top and 0.57 eV below the conduction-band bottom. It takes more than one electron at once (negative U), and there the charge 0 lies 0.16 eV higher.", "Counting from the valence-band top, the study from r²SCAN+rVV10's energies, in HSE06's gap of 1.36 eV on r²SCAN's structure, has (+1/−1) at 0.73 eV.", "The defect's own relaxation in HSE06 gained 0.03 eV at +1, 0.03 eV at 0 and 0.02 eV at −1.", "The following capture's numbers are only for information, and aren't settled, since one of its two states isn't counted as stable. At a charge of 0 the defect can capture an electron from the conduction-band bottom, which frees 0.73 eV. The atoms then rearrange, by 10.1 amu^½ Å in mass-weighted distance, and give 0.82 eV to phonons, which is more than that, so it gives off no light. An atom moves by 1.5 Å or more, even to the nearest copy of the final structure. Any error in HSE06's gap passes into these energies. So this capture's relaxation may include a step from one well to another, which one pair of parabolas doesn't describe, and no phonon energy, Huang–Rhys factor, barrier or width is given. This capture is at the level (0/−1), 0.64 eV above the valence-band top and 0.73 eV below the conduction-band bottom. That isn't among the levels above, since the state at a charge of 0 misses being stable by 0.16 eV where it comes nearest. In that state, with one unpaired electron and 45% of the atoms' spin on one Ge, it has 2 Ge at 1.75 to 1.84 Å, where Se had 3 Ge at 2.55 Å (of which 1 Ge is now 3.31 Å away), and lies 1.1 Å off the site, and one Ge atom has moved 0.7 Å towards the defect's site."], "on DD-RSH-CAM": ["Our DFT code then relaxed the perfect cell and three of the defect's structures in DD-RSH-CAM, on the same lattice but without dispersion forces. The perfect cell's atoms moved by up to 0.01 Å, which gained 0.01 eV, and the defect's structures were given the same moves beforehand. The valence-band top and the gap of 1.31 eV are DD-RSH-CAM's by our DFT code for the crystal's own cell, whose atoms were relaxed likewise, but on a k-mesh and with its symmetry kept. That hardly changed the gap. DD-RSH-CAM's share of exact exchange falls from 100% at short range to 8% at long range, which is the inverse of the crystal's electronic permittivity, and is half way between at 0.4 Å.", "At each structure's end our DFT code searched for a lower electronic state, with the net spin free. The atoms were held in that search, so it can miss a state that is lower only once they have moved. For the states that count it found none more than 0.03 eV lower.", "With r²SCAN+rVV10, VASP also relaxed the states that are stable or nearly so in a larger supercell, of 96 atoms whose images lie 14.2 Å apart, and corrected them likewise. That changed their energies by +0.23 eV at +1, +0.19 eV at 0 and +0.19 eV at −1. In that cell they and the perfect crystal were last relaxed with four k-points in place of one, which by itself changed their energies by up to 0.02 eV. DD-RSH-CAM wasn't run in that cell, and its energies at those charges are given the same changes. Any other charge takes the change of the nearest one that was repeated.", "As the Fermi level rises through the gap, the defect's charge goes from +1 to −1. (+1/−1) lies 0.80 eV above the valence-band top and 0.51 eV below the conduction-band bottom. It takes more than one electron at once (negative U), and there the charge 0 lies 0.16 eV higher.", "Counting from the valence-band top, the study from r²SCAN+rVV10's energies, in HSE06's gap of 1.4 eV, has (+1/−1) at 0.73 eV. That puts (+1/−1) 0.63 eV below HSE06's conduction-band bottom.", "The defect's own relaxation in DD-RSH-CAM gained 0.03 eV at +1, 0.03 eV at 0 and 0.02 eV at −1.", "The following capture's numbers are only for information, and aren't settled, since one of its two states isn't counted as stable. At a charge of 0 the defect can capture an electron from the conduction-band bottom, which frees 0.67 eV. The atoms then rearrange, by 10.4 amu^½ Å in mass-weighted distance, and give 0.75 eV to phonons, which is more than that, so it gives off no light. Of that relaxation, 0.02 eV is the correction for the cell's size, mostly for the ions' polarisation beyond it. The motion and its forces are only those within the cell. An atom moves by 1.5 Å or more, even to the nearest copy of the final structure. Any error in DD-RSH-CAM's gap passes into these energies. So this capture's relaxation may include a step from one well to another, which one pair of parabolas doesn't describe, and no phonon energy, Huang–Rhys factor, barrier or width is given. This capture is at the level (0/−1), 0.63 eV above the valence-band top and 0.67 eV below the conduction-band bottom. That isn't among the levels above, since the state at a charge of 0 misses being stable by 0.16 eV where it comes nearest. In that state, with one unpaired electron and 42% of the atoms' spin on one Ge, it has 2 Ge at 1.75 to 1.84 Å, where Se had 3 Ge at 2.56 Å (of which 1 Ge is now 3.32 Å away), and lies 1.1 Å off the site, and one Ge atom has moved 0.7 Å towards the defect's site."]}, "run_times": ["HSE06 single point, with a search for lower states, in our DFT code, 2 runs (48 atoms): 140 to 326 s each on 8 vCPUs (AMD EPYC).", "HSE06 relaxation, with a search for lower states, in our DFT code, 4 runs (48 atoms): 394 to 1,303 s each on 8 vCPUs (AMD EPYC, Intel Xeon).", "HSE06 band edges of the host in our DFT code, 2 runs (8 atoms): 19 to 23 s each on 16 vCPUs (AMD EPYC).", "HSE06 relaxation of the host's own cell in our DFT code (8 atoms): 38 s on 8 vCPUs (Intel Xeon).", "DD-RSH-CAM single point, with a search for lower states, in our DFT code, 2 runs (48 atoms): 169 to 388 s each on 8 vCPUs (AMD EPYC).", "DD-RSH-CAM relaxation, with a search for lower states, in our DFT code, 4 runs (48 atoms): 334 to 2,344 s each on 8 vCPUs (AMD EPYC, Intel Xeon).", "DD-RSH-CAM band edges of the host in our DFT code, 2 runs (8 atoms): 24 to 27 s each on 16 vCPUs (AMD EPYC).", "DD-RSH-CAM relaxation of the host's own cell in our DFT code (8 atoms): 96 s on 8 vCPUs (Intel Xeon).", "HSE06 single point of a reference in our DFT code, 2 runs (2 to 3 atoms): 5 to 26 s each on 8 vCPUs (AMD EPYC).", "r²SCAN+rVV10 single point, with a search for lower states, in our DFT code, 3 runs (48 atoms): 45 to 70 s each on 8 vCPUs (AMD EPYC, Intel Xeon).", "r²SCAN+rVV10 single point of a reference in our DFT code, 2 runs (2 to 3 atoms): 4 to 6 s each on 8 vCPUs (AMD EPYC, Intel Xeon).", "G₀W₀ of the host in our DFT code (8 atoms): 82 s on 16 vCPUs (Intel Xeon).", "G₀W₀ of a doped supercell in our DFT code, 2 runs (48 atoms): 65 to 66 s each on 16 vCPUs (Intel Xeon)."]}